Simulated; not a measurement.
{"material": "amorphous Sb₁₇Se₈₃", "family": "selector and phase-change alloys", "design": {"base": "Se", "second": "Sb", "second_percent": 17, "third": null, "third_percent": 0, "fourth": null, "fourth_percent": 0}, "nominal_atomic_percent": {"Sb": 17.0, "Se": 83.0}, "method": "One cell of this glass. A learned potential (a NEP) made a melt of about 100 atoms at 1400 K. The DFT code then cooled it on r²SCAN+rVV10's own forces, from 1200 to 300 K at 14 K/ps under 0.3 GPa, at Γ, with large-core PAW datasets, a cutoff of 300 eV, a smearing of 0.15 eV, steps of 10 fs and a loose convergence of the electrons. It then relaxed the atoms and the volume at 0 K, with its usual datasets. One cell's values scatter about the glass's. The load was chosen to bring six trial glasses near their measured densities when a learned potential cooled them. So fast a quench leaves more disorder than a real glass has, and the composition may really crystallise or unmix. The DFT code calculated the cells in r²SCAN+rVV10 at Γ, without spin. A cell counts as relaxed if no force is over 0.15 eV/Å. A learned potential proposes how the ions follow a strain or a field, and directions in which it slides are pinned. That can leave one cell's modulus a fifth too high. The moduli are Voigt's averages, an upper bound. Neighbours are counted within 0.4 Å of the sum of their covalent radii but not across four-membered rings, and their means are over the atoms. The mean bond length averages each kind of bond's median. The formation energy is from the elements' crystals, in the same build and at the same cutoff but on their own k-meshes, with no correction. The electrons' responses are plain r²SCAN's. ε∞ and the Born charges are by perturbation theory, on a shifted 2×2×2 mesh. The spectrum is the DFT code's, of independent electrons on a 2×2×2 mesh, with the empty bands raised by HSE06's shift. Tauc's line is fitted where α is 100,000 to 400,000 per cm. The index is at 1550 nm, from that spectrum alone. The index leaves out the defects' absorption, below the Tauc gap or under 0.25 eV in r²SCAN. From that cut up to the foot of the range of Tauc's fit, or to 0.2 eV above the cut if that is higher, ε₂ is capped by a curve of Tauc's form, (1 − cut/E)², which is scaled to meet the spectrum there, so that ε₂ falls to zero with no step. That shape is a choice. The cut, and the share of ε₂ that the cap keeps, are the whole glass's. A nearly gapless cell's index can be a fifth from the others'. In plain r²SCAN this cell's gap is 0.72 eV at Γ, but 0.58 eV on the spectrum's mesh, so a gap at Γ overstates its band gap.", "check_against_measurements": "None of these values has been checked against measurements.", "atoms_in_the_cell": {"Sb": 18, "Se": 85}, "density_g_per_cm3": 4.523, "youngs_modulus_gpa": null, "mean_coordination": 2.194, "mean_bond_length_angstrom": 2.485, "formation_energy_ev_per_atom": -0.023, "static_dielectric_constant": 10.949, "refractive_index": 2.774, "tauc_gap_ev": 1.437, "bulk_modulus_gpa": null, "shear_modulus_gpa": null, "electronic_dielectric_constant": 7.993, "hse06_gap_between_levels_at_gamma_ev": 1.083, "failures": [], "structure_relaxed_by_dft": {"cubic_cell_side_angstrom": 14.841, "positions_angstrom": {"Sb": [[4.502, 9.62, 14.8], [10.673, 2.46, 10.766], [0.655, 9.575, 14.623], [1.664, 12.734, 7.713], [8.249, 3.153, 14.32], [4.381, 6.498, 8.666], [11.216, 2.086, 1.695], [6.746, 14.717, 1.162], [13.478, 6.31, 4.366], [9.834, 3.886, 4.757], [1.759, 1.283, 9.375], [5.824, 3.412, 10.411], [6.39, 9.504, 4.285], [6.095, 7.979, 11.544], [8.346, 10.882, 14.319], [2.583, 9.458, 3.529], [13.596, 13.791, 2.493], [1.703, 4.848, 6.395]], "Se": [[13.815, 6.461, 13.806], [2.143, 8.041, 1.367], [6.845, 6.363, 9.639], [0.768, 12.756, 1.189], [3.637, 7.684, 10.944], [2.224, 4.568, 14.229], [14.016, 3.4, 11.798], [0.926, 13.962, 10.616], [7.094, 8.89, 1.749], [10.568, 13.418, 1.333], [2.291, 2.241, 14.447], [6.239, 4.851, 3.074], [9.102, 11.237, 6.916], [6.025, 14.491, 11.693], [4.455, 14.333, 2.416], [3.724, 1.634, 3.04], [1.421, 12.885, 4.524], [8.8, 11.954, 1.87], [4.326, 10.93, 2.247], [3.351, 9.607, 8.323], [10.558, 3.684, 7.264], [9.851, 8.727, 10.242], [13.064, 12.938, 13.167], [6.991, 2.912, 8.024], [10.28, 7.684, 12.328], [6.436, 0.2, 5.934], [1.208, 6.536, 8.461], [11.718, 2.16, 4.217], [13.432, 0.987, 0.949], [11.852, 9.607, 2.63], [0.391, 13.528, 13.807], [8.477, 0.664, 4.846], [12.625, 12.196, 5.555], [9.519, 9.583, 5.251], [8.597, 0.079, 8.747], [12.197, 4.476, 1.133], [14.082, 3.97, 6.219], [12.45, 6.755, 8.222], [7.256, 5.404, 13.416], [13.084, 10.685, 12.458], [2.876, 0.177, 7.36], [3.537, 4.165, 9.496], [5.93, 11.716, 13.996], [4.351, 7.93, 4.693], [5.962, 2.06, 14.773], [6.116, 12.89, 5.091], [3.496, 11.193, 6.595], [0.874, 7.605, 12.948], [6.302, 10.146, 10.122], [14.087, 4.566, 2.445], [13.805, 8.342, 2.69], [10.258, 5.866, 8.018], [6.789, 11.504, 6.938], [9.695, 14.654, 14.347], [9.393, 12.837, 12.859], [13.884, 3.632, 8.611], [13.024, 5.523, 11.826], [4.415, 1.215, 10.999], [2.535, 12.327, 10.125], [6.396, 4.793, 6.732], [2.619, 10.824, 13.504], [14.043, 1.298, 8.658], [5.185, 3.788, 4.894], [13.03, 8.059, 6.409], [4.582, 6.163, 2.035], [0.159, 14.814, 4.491], [8.546, 10.629, 10.684], [8.466, 1.895, 12.028], [13.815, 10.453, 10.233], [10.655, 0.008, 9.89], [7.709, 1.665, 2.855], [14.581, 11.096, 5.103], [10.687, 8.529, 0.878], [6.91, 13.561, 9.767], [12.349, 1.98, 12.693], [10.861, 6.18, 4.258], [1.173, 8.723, 7.655], [1.381, 6.378, 4.412], [4.396, 5.388, 14.628], [1.723, 1.776, 1.828], [7.924, 7.899, 5.621], [11.9, 11.074, 8.997], [8.895, 7.377, 1.802], [9.35, 5.552, 12.203], [12.524, 12.989, 7.78]]}}, "notes_on_the_results": {"why_null": "Values of youngs_modulus_gpa, bulk_modulus_gpa and shear_modulus_gpa that aren't known to be sound are left out."}, "run_times": ["melt and quench on a learned NEP in LAMMPS, and an anneal on PET-MAD-S 1.6, of which only 4 hot melts are used here, 6 runs (97 to 104 atoms): 671 to 757 s each on 4 vCPUs (Intel Xeon).", "r²SCAN+rVV10 dynamics in the DFT code, for one of a quench's four stages, 16 runs (97 to 104 atoms): 3,116 to 11,450 s each on 16 vCPUs (Intel Xeon).", "r²SCAN+rVV10 relaxation, 4 runs (97 to 104 atoms): 178 to 486 s each on 8 vCPUs (AMD EPYC, Intel Xeon).", "r²SCAN+rVV10 elastic constants in the DFT code, with the ions' moves proposed by the learned potential PET-MAD-S 1.6, 4 runs (97 to 104 atoms): 193 to 706 s each on 16 vCPUs (Intel Xeon).", "r²SCAN optical spectrum and HSE06 levels in the DFT code, 4 runs (97 to 104 atoms): 183 to 299 s each on 16 vCPUs (Intel Xeon).", "r²SCAN response to a field in the DFT code, 4 runs (97 to 104 atoms): 494 to 2,886 s each on 16 vCPUs (AMD EPYC, Intel Xeon).", "r²SCAN+rVV10 force constants in the DFT code, along moves proposed by the learned potential PET-MAD-S 1.6, 4 runs (97 to 104 atoms): 146 to 297 s each on 16 vCPUs (AMD EPYC, Intel Xeon)."]}